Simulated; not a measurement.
{"formula": "Ti2Ni3In2", "space_group": "R-3m", "property": "relaxed structure and formation energy", "method": {"name": "r²SCAN", "program": "dft", "known_error": "On magnetic metals in our tests, it missed measured formation enthalpies by 0.08 eV per atom and volumes by 2% on average. Its competing phases and elements may have used any of our builds. Put on one zero, their energies agreed within 0.13 meV per atom in nine of ten, but about one magnetic run in fifty ended in another state."}, "notes": ["A learned potential took the relaxation's first steps, and DFT finished it. No distortion of lower symmetry was looked for, except any that an order of spins or orbitals brings, so the crystal may be unstable against one.", "The hull is built from a list of measured and predicted phases of these elements, in the same method. Most of those were relaxed by a learned potential and then loosely by DFT, which in a few left the potential's cell as it was.", "In our tests the cohesive energies of 22 transition metals missed by 0.4 eV per atom on average, and a compound carries its elements' errors in proportion.", "The states at the Fermi level are averaged over about 0.1 eV.", "A label such as Ni1 counts that element's sites, in the structure's order.", "The formation energy is relative to ω-Ti (lower in r²SCAN than its usual form), ferromagnetic fcc Ni and tetragonal In.", "Our list of phases has no other structure of this formula, so none was compared.", "r²SCAN can give a metal moments that are too large, or that the real one lacks, and can choose the wrong order."], "values": {"formation_energy_eV_per_atom": -0.318, "energy_above_hull_meV_per_atom": 71, "cohesive_energy_eV_per_atom": 4.34, "band_gap_eV": 0.0, "states_at_fermi_level_per_eV_per_atom": 0.42, "unenhanced_sommerfeld_coefficient_mJ_per_K2_per_mol_of_atoms": 0.99, "density_g_per_cm3": 7.59, "volume_Å3_per_atom": 15.67, "magnetic_order": "antiferromagnetic", "kind_of_order_is_decided_in_this_method": true, "net_moment_μB_per_formula_unit": 0.0, "dimensions_of_bonding": 3, "is_polar": false, "nearest_neighbours_Å": {"Ti–Ni": 2.4, "Ni–In": 2.69}, "neighbours": {"Ti": "7 Ni (1 at 2.40, 3 at 2.52 and 3 at 2.63 Å), 3 In at 3.02 Å and 3 Ti at 3.09 Å", "Ni1": "6 Ti at 2.63 Å, 2 In at 2.69 Å and 6 Ni at 2.86 Å", "Ni2": "4 Ti (1 at 2.40 and 3 at 2.52 Å), 4 In (3 at 2.75 and 1 at 2.82 Å) and 3 Ni at 2.86 Å", "In": "5 Ni (1 at 2.69, 3 at 2.75 and 1 at 2.82 Å), 3 In at 2.93 Å and 3 Ti at 3.02 Å"}, "lowest_mixture_of_other_formulas": [{"formula": "Ti2Ni2In", "space_group": "P4_2/mnm", "share_of_atoms": 0.663, "formation_energy_eV_per_atom": -0.444, "structure_is_from": "the Materials Project"}, {"formula": "Ni2In3", "space_group": "P-3m1", "share_of_atoms": 0.255, "formation_energy_eV_per_atom": -0.223, "structure_is_from": "the Materials Project"}, {"formula": "TiNi3", "space_group": "P6_3/mmc", "share_of_atoms": 0.082, "formation_energy_eV_per_atom": -0.465, "structure_is_from": "the Materials Project"}], "energy_above_that_mixture_meV_per_atom": 71}, "structure": {"cell": {"a": 4.263, "c": 20.914}, "sites": [["Ti", "6c", 0, 0, 0.3781], ["Ni", "3a", 0, 0, 0], ["Ni", "6c", 0, 0, 0.2635], ["In", "6c", 0, 0, 0.1287]], "relaxed_in": "r²SCAN", "before_relaxation": {"source": "a calculated one from the Alexandria database", "space_group": "R-3m", "cell": {"a": 4.288, "c": 21.242}, "sites": [["Ti", "6c", 0, 0, 0.3775], ["Ni", "3a", 0, 0, 0], ["Ni", "6c", 0, 0, 0.2634], ["In", "6c", 0, 0, 0.1285]]}}, "run_times": {"relaxation_and_ground_state": ["The learned potential PET-OMat, first guess at the structure, which DFT may not use (7 atoms): 11 s on 4 vCPUs (AMD EPYC).", "r²SCAN single point, 9 runs: from 9 s (7 atoms, 108 k-points, spin-polarised) to 54 s (14 atoms, 128 k-points, spin-polarised, light settings) on 4 vCPUs (Intel Xeon), summing to 4.1 min.", "r²SCAN single point, 5 runs (14 atoms, spin-polarised): from 8 s to 22 s (both of those: 128 k-points, light settings) on 16 vCPUs, summing to 74 s.", "r²SCAN relaxation, 2 runs (spin-polarised): 15 s (7 atoms, 392 k-points, 5 steps) and 15 s (14 atoms, 432 k-points, 4 steps) on 16 vCPUs.", "r²SCAN single point with band energies (14 atoms, 432 k-points, bands at 111 k-points, spin-polarised): 25 s on 16 vCPUs (Intel Xeon).", "Together these used 51 vCPU-minutes."]}}